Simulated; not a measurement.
{"formula": "In6MoO12", "space_group": "R-3", "property": "orbital make-up of the electronic states", "method": {"name": "r²SCAN, with Löwdin's projections of the states", "program": "our DFT code", "known_error": "In our tests on 61 crystals, our DFT code and VASP agreed within 0.05 eV on a centre and 1 point on a share nine times in ten, but another choice of orbitals often changes a share by 10 to 60% of itself, and typically moves a centre by 0.1 eV, or by 0.3 for an early metal's d and 0.7 for a metal's p."}, "notes": ["Our DFT code projects the states on free atoms' orbitals, made orthogonal by Löwdin's method, and our own script averages over energy, so counts and shares are approximate.", "A shell's centre is the mean energy of the middle 80% of its filled states, over all its element's atoms, and its marks are the means around their 10% and 90% points. Its count includes its share of the bonds, so a formally empty shell has one too.", "What a shell has below the lowest energy that is counted, as in the 2s bands of N, O and F, is left out, so its count can be short.", "Energies are from the valence-band top, and states are counted down to −12 eV, or −17 for In 5s. A shell may have gaps between its marks, so its centre is a mean and needn't be a level. Weight in a distant band can pull a mark far out, and the centre too.", "The shares of the highest filled and the lowest empty state are means over any states that are degenerate with them. Those within 0.3 eV can differ, since a flatter band nearby can outweigh that state.", "The rest of the states lies in shells that aren't named, such as most elements' outer s, or in no orbital, as between the atoms. Most metals' empty p shells aren't projected on, so their neighbours' counts and shares take in part of that weight.", "These states are calculated without spin–orbit coupling, which would split In 5p.", "The remaining notes are on the crystal's structure and ground state.", "The gap in r²SCAN is typically 20 to 30% too narrow, by our tests."], "structure": {"cell": {"a": 9.508, "c": 8.951}, "sites": [["In", "18f", 0.0336, 0.2497, 0.6445], ["Mo", "3a", 0, 0, 0], ["O", "18f", 0.0172, 0.1768, 0.8814], ["O", "18f", 0.0195, 0.2187, 0.3946]], "relaxed_in": "r²SCAN", "starting_structure": "a calculated one from the Alexandria database"}, "values": {"filled_shells": {"In 5s": {"electrons_per_atom": 0.5, "centre_eV": -4.6, "lower_mark_eV": -5.5, "upper_mark_eV": -2.5}, "In 5p": {"electrons_per_atom": 0.7, "centre_eV": -2.89, "lower_mark_eV": -4.7, "upper_mark_eV": -1.2}, "Mo 4d": {"electrons_per_atom": 3.3, "centre_eV": -3.95, "lower_mark_eV": -5.3, "upper_mark_eV": -1.6}, "O 2p": {"electrons_per_atom": 4.9, "centre_eV": -1.98, "lower_mark_eV": -4.7, "upper_mark_eV": -0.3}}, "shares_within_0.3_eV_of_the_valence_band_top_percent": {"O 2p": 96, "the rest": 3}, "shares_within_0.3_eV_of_the_conduction_band_bottom_percent": {"Mo 4d": 58, "O 2p": 27, "In 5s": 7, "In 5p": 5, "the rest": 4}, "shares_of_the_highest_filled_state_percent": {"O 2p": 98, "the rest": 1}, "shares_of_the_lowest_empty_state_percent": {"Mo 4d": 55, "O 2p": 26, "In 5s": 11, "In 5p": 4, "the rest": 5}}, "ground_state": {"method": "r²SCAN", "program": "our DFT code", "energy_above_hull_meV_per_atom": 32, "magnetic_order": "none"}, "run_times": {"this_property": ["Our DFT code, r²SCAN single point with density of states (19 atoms, 4×4×4 k-mesh, 9×9×9 k-mesh for the density of states): 15 s on 16 vCPUs (AMD EPYC)."]}}